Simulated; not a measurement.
{"formula": "YZnAsO", "space_group": "P4/nmm", "property": "band gap under pressure", "method": {"name": "r²SCAN, from cells of slightly less and more volume with the shape and atoms relaxed, at 0 K", "program": "dft", "known_error": "In our tests of r²SCAN on nine mostly stiff crystals without moments, the gap's dE/d ln V was on average 1.0 eV from the measured one and its dE/dP 7 meV per GPa, though a soft crystal's error per GPa can be many times that."}, "notes": ["The remaining notes are on the crystal's structure and ground state.", "The gap in r²SCAN is typically 20 to 30% too narrow, by our tests."], "caution": "Some of these results are doubtful; see the notes after them.", "values": {"gap_slope_with_pressure_meV_per_GPa": 7.4, "gap_slope_with_log_volume_eV": -0.6, "least_direct_gap_slope_with_log_volume_eV": -0.49, "hydrostatic_bulk_modulus_GPa": 81.1}, "structure": {"origin_choice": 2, "cell": {"a": 3.938, "c": 8.88}, "sites": [["Y", "2c", 0.25, 0.25, 0.3783], ["Zn", "2a", 0.75, 0.25, 0], ["As", "2c", 0.25, 0.25, 0.8197], ["O", "2b", 0.75, 0.25, 0.5]], "relaxed_in": "r²SCAN", "starting_structure": "a calculated one from the Materials Project"}, "ground_state": {"method": "r²SCAN", "program": "dft", "energy_above_hull_meV_per_atom": 0, "band_gap_eV": 1.61, "magnetic_order": "none"}, "notes_on_the_results": {"notes": ["With 2% less and more volume (steps of 0.02 in ln V), and the shape and atoms relaxed, the pressure changes by +1.69 and −1.55 GPa, which is a bulk modulus of 81.1 GPa. Each 1% of volume changes a by 0.26% and c by 0.47%.", "The r²SCAN gap changes by +10 meV when squeezed and by −14 meV when stretched, so dE/d ln V is −0.60 eV and dE/dP is 7.4 meV per GPa.", "The least direct gap changes by +8 meV when squeezed and by −12 meV when stretched, so its dE/d ln V is −0.49 eV and its dE/dP is 6.1 meV per GPa.", "A slope of under 1 eV in the volume is within the method's error, so even its sign is unsure."]}, "run_times": {"this_property": ["r²SCAN relaxation in a fixed cell, 5 runs (8 atoms, 294 k-points): from 11 s (1 step) to 18 s (3 steps) on 4 vCPUs, summing to 71 s.", "r²SCAN single point with band energies, 3 runs (8 atoms, 64 k-points, bands at 25 k-points): 6 to 7 s each on 4 vCPUs, summing to 20 s.", "Together these used 6.1 vCPU-minutes."]}}